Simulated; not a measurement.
{"formula": "Zr6Ni16Ge7", "space_group": "Fm-3m", "property": "electric field gradients and quadrupole couplings", "method": {"name": "r²SCAN", "program": "our DFT code", "known_error": "In our tests on 74 crystals, 83 quadrupole couplings of various elements lay typically 10% from the measured ones, and within 25% four times in five, though small ones can be far off."}, "notes": ["The gradients are for atoms at rest. Vzz is the tensor's principal value of largest size. A coupling is the size of eQVzz/h, for the isotope's tabulated quadrupole moment Q (Stone, IAEA, INDC(NDS)-0833, 2021). A site's number counts its element's sites in the structure's order."], "caution": "Some of these results are doubtful; see the notes after them.", "values": {"sites": {"Zr": {"Vzz_1e21_V_per_m2": 4.51, "asymmetry": 0.0, "isotope": "91Zr", "quadrupole_coupling_size_MHz": 19.2, "highest_NQR_line_MHz": 5.76}, "Ni1": {"Vzz_1e21_V_per_m2": -0.92, "asymmetry": 0.0, "isotope": "61Ni", "quadrupole_coupling_size_MHz": 3.59, "highest_NQR_line_MHz": 1.79}, "Ni2": {"Vzz_1e21_V_per_m2": 0.56, "asymmetry": 0.0, "isotope": "61Ni", "quadrupole_coupling_size_MHz": 2.2, "highest_NQR_line_MHz": 1.1}, "Ge1": {"Vzz_1e21_V_per_m2": 0.0}, "Ge2": {"Vzz_1e21_V_per_m2": 4.78, "asymmetry": 0.52, "Vzz_axis": "along ⟨110⟩", "isotope": "73Ge", "quadrupole_coupling_size_MHz": 22.6, "highest_NQR_line_MHz": 3.69}}}, "structure": {"cell": {"a": 11.568}, "sites": [["Zr", "24e", 0.2923, 0, 0], ["Ni", "32f", 0.1187, 0.1187, 0.1187], ["Ni", "32f", 0.3306, 0.3306, 0.3306], ["Ge", "4a", 0, 0, 0], ["Ge", "24d", 0, 0.25, 0.25]], "relaxed_in": "r²SCAN", "starting_structure": "a calculated one from the Materials Project"}, "ground_state": {"method": "r²SCAN", "program": "our DFT code", "energy_above_hull_meV_per_atom": 0, "magnetic_order": "none"}, "notes_on_the_results": {"notes": ["By Löwdin's projections, Ge2's p orbital along the axis of Vzz holds 1.12 electrons, and the two across it 1.13 each on average. These counts move charge from anions to cations, so they compare only between sites with like neighbours, and to about 0.03 electron. In our tests an imbalance of under 0.2 electron followed the gradient poorly.", "The gradient at Ni1 and Ni2 is less sure than the known error says. In our repeats of gradients over 0.3 × 10²¹ V/m² that passed our other checks, our DFT code's and VASP's sizes differed by over a quarter at 17 of 48 sites of Ni and 12 of 44 of Ir, against 4% of all others.", "At Zr, Ni1 and Ni2, a coarser mesh of k-points may change the gradient by up to a quarter, or by 0.04 × 10²¹ V/m² where it is small."]}, "run_times": {"this_property": ["Our DFT code, r²SCAN single point with electric field gradients (29 atoms, 7×7×7 k-mesh): 22 s on 16 vCPUs (AMD EPYC).", "Our DFT code, r²SCAN single point with electric field gradients (29 atoms, 5×5×5 k-mesh): 33 s on 4 vCPUs (AMD EPYC).", "Our DFT code, r²SCAN single point (29 atoms, 6×6×6 k-mesh): 73 s on 4 vCPUs (AMD EPYC).", "Together these used 13 vCPU-minutes."]}}